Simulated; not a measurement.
{"series": "Au on C's site in different crystals", "what_changes": "the host, in order of its band gap", "about": "These values are gathered from the members' own records, and the series may have further members that aren't given here. A pair of members is compared in the methods that have both. The methods disagree on it if two put it in opposite orders, each by more than any stated margin, and it's otherwise too close to tell if one is within that margin. Signs are counted likewise. A percentage is null where the mean size is within the margin. Agreement between methods doesn't show that they're right.", "quantities": [{"quantity": "the donor level, at which it stops being positive, in eV below the conduction-band bottom", "methods_and_checks": ["Each member is one guest atom in a supercell at one k-point, corrected for the cell's size, and usually by a larger cell in r²SCAN, which in narrow gaps has four. With VASP its structures were searched for in PBEsol and relaxed in r²SCAN, with rVV10 where that is named. The hybrids HSE06 and DD-RSH-CAM, in our DFT code, start mainly from those and from each other's, and r²SCAN's levels are set against HSE06's band edges, so the three aren't independent. Spin–orbit coupling is left out. Where an element has several sites, members may be on different ones. A value that isn't settled is left out, and the members' own records have further doubts. On 104 measured levels r²SCAN was 14% of the gap off on average, which passed our mark. It missed on 3d metals on a site and in Ge. On 105 measured levels HSE06 was 13% of the gap off on average, which passed our mark. It missed on 3d metals on a site, on interstitials and in Ge. On 98 measured levels DD-RSH-CAM was 16% of the gap off on average, which passed our mark. It missed on 3d metals on a site, on interstitials, in Ge, on single acceptors, on interstitial hydrogen and on 3d metals. The tests of the method as it's run here weren't blind: the calculation, and our rules for which values count, were refined after results on those cases had been seen, though nothing was fitted to them. In earlier blind tests against measurement, all three passed our mark on hydrogen and missed it on single donors, and r²SCAN passed it on 3d metals and missed it on single acceptors. A level in the gap is never negative, so the tally of signs says nothing here."], "members": [{"member": "SiC (F-43m)", "note": "A hydrogen-like model gives it in HSE06 and DD-RSH-CAM. It isn't settled in r²SCAN.", "HSE06": 0.04, "DD-RSH-CAM": 0.04}, {"member": "SiC (P6_3mc)", "r²SCAN": 0.77, "HSE06": 0.87, "DD-RSH-CAM": 0.91}, {"member": "C (Fd-3m)", "r²SCAN": 3.45, "HSE06": 3.62, "DD-RSH-CAM": 3.7}, {"member": "Si2CN4 (Aea2)", "r²SCAN": 4.6, "HSE06": 4.75, "DD-RSH-CAM": 7.08}], "agreement": {"margin": 0.05, "all methods": {"on_each_member's_sign": {"agree": 3, "disagree": 0, "too_close_to_tell": 1}, "on_each_pair's_order": {"agree": 6, "disagree": 0}}, "DD-RSH-CAM against HSE06": {"on_each_member's_sign": {"agree": 3, "disagree": 0, "too_close_to_tell": 1}, "on_each_pair's_order": {"agree": 6, "disagree": 0}, "mean_difference": 0.613, "mean_absolute_difference_as_percent_of_the_mean_size": 26.4, "mean_absolute_difference_in_changes_between_members_as_percent_of_their_mean_size": 41.6}, "r²SCAN against HSE06": {"on_each_member's_sign": {"agree": 3, "disagree": 0}, "on_each_pair's_order": {"agree": 3, "disagree": 0}, "mean_difference": -0.14, "mean_absolute_difference_as_percent_of_the_mean_size": 4.5, "mean_absolute_difference_in_changes_between_members_as_percent_of_their_mean_size": 1.8}}}, {"quantity": "the acceptor level, at which it turns negative, in eV above the valence-band top", "methods_and_checks": ["Each member is one guest atom in a supercell at one k-point, corrected for the cell's size, and usually by a larger cell in r²SCAN, which in narrow gaps has four. With VASP its structures were searched for in PBEsol and relaxed in r²SCAN, with rVV10 where that is named. The hybrids HSE06 and DD-RSH-CAM, in our DFT code, start mainly from those and from each other's, and r²SCAN's levels are set against HSE06's band edges, so the three aren't independent. Spin–orbit coupling is left out. Where an element has several sites, members may be on different ones. A value that isn't settled is left out, and the members' own records have further doubts. On 104 measured levels r²SCAN was 14% of the gap off on average, which passed our mark. It missed on 3d metals on a site and in Ge. On 105 measured levels HSE06 was 13% of the gap off on average, which passed our mark. It missed on 3d metals on a site, on interstitials and in Ge. On 98 measured levels DD-RSH-CAM was 16% of the gap off on average, which passed our mark. It missed on 3d metals on a site, on interstitials, in Ge, on single acceptors, on interstitial hydrogen and on 3d metals. The tests of the method as it's run here weren't blind: the calculation, and our rules for which values count, were refined after results on those cases had been seen, though nothing was fitted to them. In earlier blind tests against measurement, all three passed our mark on hydrogen and missed it on single donors, and r²SCAN passed it on 3d metals and missed it on single acceptors. A level in the gap is never negative, so the tally of signs says nothing here."], "members": [{"member": "SiC (F-43m)", "note": "None is counted, though there may be one, in each method."}, {"member": "SiC (P6_3mc)", "r²SCAN": 2.95, "HSE06": 2.8, "DD-RSH-CAM": 2.94}, {"member": "C (Fd-3m)", "r²SCAN": 3.63, "HSE06": 3.49, "DD-RSH-CAM": 3.69}, {"member": "Si2CN4 (Aea2)", "r²SCAN": 2.14, "HSE06": 2.02, "DD-RSH-CAM": 3.21}], "agreement": {"margin": 0.05, "all methods": {"on_each_member's_sign": {"agree": 3, "disagree": 0}, "on_each_pair's_order": {"agree": 2, "disagree": 1}}, "HSE06 against r²SCAN": {"on_each_member's_sign": {"agree": 3, "disagree": 0}, "on_each_pair's_order": {"agree": 3, "disagree": 0}, "mean_difference": -0.137, "mean_absolute_difference_as_percent_of_the_mean_size": 4.7, "mean_absolute_difference_in_changes_between_members_as_percent_of_their_mean_size": 2.0}, "DD-RSH-CAM against r²SCAN": {"on_each_member's_sign": {"agree": 3, "disagree": 0}, "on_each_pair's_order": {"agree": 2, "disagree": 1}, "mean_difference": 0.373, "mean_absolute_difference_as_percent_of_the_mean_size": 13.1, "mean_absolute_difference_in_changes_between_members_as_percent_of_their_mean_size": 72.5}}}, {"quantity": "formation energy from the elements at 0 K, with the Fermi level in mid-gap, in eV", "methods_and_checks": ["The guest comes from its element at 0 K, and any atom that it replaces returns to its own, so no compound limits their chemical potentials. The Fermi level is in the middle of HSE06's gap, and each method has its own lowest charge there. The elements have r²SCAN's structures and magnetic orders in each method, but for weak moments and moves worth under 0.05 eV, and any change that r²SCAN found in a larger supercell is added in each. Unless it's noted otherwise, the r²SCAN and rev-vdW-DF2 values are VASP's, shifted by our DFT code's difference from it on single points in r²SCAN. The HSE06 value comes from the same code and supercells as its levels, with no dispersion forces. The rev-vdW-DF2 value comes from single points in VASP on r²SCAN's structures and spins, at each charge within 0.5 eV of the lowest in r²SCAN. HSE06's and rev-vdW-DF2's formation energies haven't been checked against measurements."], "members": [{"member": "SiC (P6_3mc)", "note": "The charge in mid-gap is +2 in r²SCAN, +2 in HSE06, +1 in rev-vdW-DF2.", "r²SCAN": 6.63, "HSE06": 6.97, "rev-vdW-DF2": 6.55}, {"member": "C (Fd-3m)", "r²SCAN": 15.43, "HSE06": 15.55, "rev-vdW-DF2": 15.34}, {"member": "Si2CN4 (Aea2)", "r²SCAN": 5.54, "HSE06": 5.85, "rev-vdW-DF2": 5.33}], "agreement": {"margin": 0.1, "all methods": {"on_each_member's_sign": {"agree": 3, "disagree": 0}, "on_each_pair's_order": {"agree": 3, "disagree": 0}}, "HSE06 against r²SCAN": {"on_each_member's_sign": {"agree": 3, "disagree": 0}, "on_each_pair's_order": {"agree": 3, "disagree": 0}, "mean_difference": 0.257, "mean_absolute_difference_as_percent_of_the_mean_size": 2.8, "mean_absolute_difference_in_changes_between_members_as_percent_of_their_mean_size": 2.2}, "rev-vdW-DF2 against r²SCAN": {"on_each_member's_sign": {"agree": 3, "disagree": 0}, "on_each_pair's_order": {"agree": 3, "disagree": 0}, "mean_difference": -0.127, "mean_absolute_difference_as_percent_of_the_mean_size": 1.4, "mean_absolute_difference_in_changes_between_members_as_percent_of_their_mean_size": 1.3}}}]}